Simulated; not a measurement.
{"formula": "Cu2MnTi3Se8", "space_group": "R-3m", "property": "electric field gradients and quadrupole couplings", "method": {"name": "r²SCAN", "program": "dft", "known_error": "In our tests on 74 crystals, none a known magnet or with a U, 83 quadrupole couplings lay typically 10% from the measured ones, but small ones can be far off, and in four salts with nearly degenerate d orbitals Fe's Mössbauer splittings were mostly 1.6 to 3 times too large."}, "notes": ["The gradients are for atoms at rest. Vzz is the tensor's principal value of largest size. A coupling is the size of eQVzz/h, for the isotope's tabulated quadrupole moment Q (Stone, IAEA, INDC(NDS)-0833, 2021). A site's number counts its element's sites in the structure's order.", "The gradients are those of the magnetic state, whose order, uneven filling of the orbitals or slight distortion can give a site a gradient or an asymmetry that the structure's symmetry forbids. Where it makes a site's atoms differ, the largest is given. An NQR line leaves out the hyperfine field of that order, which would split it.", "The remaining notes are on the crystal's structure and ground state.", "Without a U, r²SCAN can turn an insulating sulfide or selenide with moments into a metal, as r²SCAN did GaV₄S₈ in our tests, though most such metals had no gap in HSE06 either.", "r²SCAN can give a metal moments that are too large, or that the real one lacks, and can choose the wrong order."], "caution": "Some of these results are doubtful; see the notes after them.", "structure": {"cell": {"a": 7.384, "c": 18.583}, "sites": [["Cu", "6c", 0, 0, 0.3753], ["Mn", "3a", 0, 0, 0], ["Ti", "9d", 0.5, 0, 0.5], ["Se", "6c", 0, 0, 0.2462], ["Se", "18h", 0.1599, 0.8401, 0.0867]], "relaxed_in": "r²SCAN", "starting_structure": "a calculated one, made by putting other elements into a structure from the Materials Project or the Crystallography Open Database and relaxing it with the learned potential PET-OMat"}, "values": {"sites": {"Cu": {"Vzz_1e21_V_per_m2": 0.38, "asymmetry": 0.0, "Vzz_axis": "along c (towards a neighbouring Se)", "isotope": "63Cu", "quadrupole_coupling_size_MHz": 2.0, "highest_NQR_line_MHz": 0.999}, "Mn": {"Vzz_1e21_V_per_m2": -0.12, "asymmetry": 0.0, "isotope": "55Mn", "quadrupole_coupling_size_MHz": 0.972, "highest_NQR_line_MHz": 0.291}, "Ti": {"Vzz_1e21_V_per_m2": 1.88, "asymmetry": 0.31, "isotope": "49Ti", "quadrupole_coupling_size_MHz": 11.2, "highest_NQR_line_MHz": 2.38}, "Se1": {"Vzz_1e21_V_per_m2": 2.62, "asymmetry": 0.0}, "Se2": {"Vzz_1e21_V_per_m2": 4.8, "asymmetry": 0.57}}}, "ground_state": {"method": "r²SCAN", "program": "dft", "energy_above_hull_meV_per_atom": 10, "magnetic_order": "ferromagnetic"}, "notes_on_the_results": {"notes": ["By Löwdin's projections, Cu's d orbitals hold 9.75 electrons, and dxy + dx²−y² − (dxz + dyz)/2 − dz² is 0.00, with z along the axis of Vzz. These counts move charge from anions to cations, so they compare only between sites with like neighbours, and to about 0.03 electron. A positive imbalance makes Vzz more positive, but uneven p orbitals, which aren't counted, often outweigh it.", "At Mn, Ti, Se1 and Se2, a coarser mesh of k-points may change the gradient by up to a quarter, or by 0.04 × 10²¹ V/m² where it is small."]}, "run_times": {"this_property": ["r²SCAN single point with electric field gradients, 2 runs (14 atoms, spin-polarised): 55 s (9×9×9 k-mesh) and 59 s (7×7×7 k-mesh) on 16 vCPUs.", "r²SCAN single point (14 atoms, 7×7×7 k-mesh, spin-polarised): 45 s on 16 vCPUs (AMD EPYC).", "Together these used 42 vCPU-minutes."]}}